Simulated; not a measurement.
{"formula": "HgZrI2", "space_group": "R3m", "property": "effective masses", "method": {"name": "r²SCAN+rVV10 without spin–orbit coupling or phonons, as the bare bands' conductivity masses, averaged over each edge's carriers at 300 K", "program": "The DFT code and BoltzTraP2 26.3.1", "known_error": "In our tests against HSE06 with spin–orbit coupling, r²SCAN's mean masses were 8% off for the electrons of 12 semiconductors and 13% off for the holes of nine, which were mostly too light."}, "notes": ["A carrier's mass is the harmonic mean over directions.", "The distance to the next band is the least at one k-point, among the states within 0.1 eV of the edge.", "Spin–orbit coupling on its heavy atoms can change the masses markedly.", "Values are capped at 50 mₑ. A heavier mass is only rough, and the interpolation's noise can make it far too light.", "Coordinates of k are in the reciprocal axes of the conventional cell.", "The remaining notes are on the crystal's structure and ground state.", "With spin–orbit coupling a gap in r²SCAN+rVV10 is usually too narrow, so it needn't be nearer the real one than the gap without."], "caution": "Some of these results are doubtful; see the notes after them.", "structure": {"cell": {"a": 3.759, "c": 32.376}, "sites": [["Hg", "3a", 0, 0, 0], ["Zr", "3a", 0, 0, 0.1583], ["I", "3a", 0, 0, 0.7644], ["I", "3a", 0, 0, 0.8855]], "relaxed_in": "r²SCAN+rVV10", "starting_structure": "a calculated one from the Alexandria database"}, "values": {"electron_mass_mₑ": 0.55, "electron_masses_by_direction_mₑ": {"in the ab plane": 0.63, "along c": 0.44}, "electron_density_of_states_mass_mₑ": 2.3, "effective_density_of_conduction_states_at_300_K_per_cm3": 8.5e+19, "conduction_bottom_at": "near k = (0.13, 0.13, 1.5)", "distance_to_the_next_conduction_band_eV": 0.71, "hole_mass_mₑ": 0.66, "hole_masses_by_direction_mₑ": {"in the ab plane": 0.44, "along c": "over 50"}, "hole_density_of_states_mass_mₑ": 2.2, "effective_density_of_valence_states_at_300_K_per_cm3": 8.4e+19, "valence_top_at": "near k = (0.34, 0.34, 0)", "distance_to_the_next_valence_band_eV": 1.78}, "ground_state": {"method": "r²SCAN+rVV10", "program": "dft", "energy_above_hull_meV_per_atom": 104, "magnetic_order": "none"}, "notes_on_the_results": {"notes": ["Holes, whose edge lies at a point near k = (0.34, 0.34, 0): 0.44 mₑ in the ab plane and 130 along c, with a harmonic mean of 0.66. Their density-of-states mass, with all bands and valleys, is 2.25 mₑ. At the edge's own wavevector, the next band lies 1.83 eV lower. Among the states within 0.1 eV of the edge, that vertical distance falls to about 1.78 eV.", "HSE06 puts the conduction bottom at zone-boundary point k = (0.5, 0, 0.5), so the electrons' masses may differ from these.", "The remaining notes are on the crystal's structure and ground state.", "The crystal's strongest bonds, judged by their lengths, formed layers before its relaxation, and now form a three-dimensional network.", "At its size, the gap in r²SCAN+rVV10 is typically 20 to 40% too narrow, by our tests, and can be under half the real one."]}, "run_times": {"this_property": ["r²SCAN+rVV10 single point with band energies, 4 runs (4 atoms, 169 k-points): from 11 s (bands at 2 k-points) to 48 s (bands at 263 k-points) on 4 vCPUs (Intel Xeon), summing to 2.0 min.", "r²SCAN+rVV10 single point with band energies, 3 runs (4 atoms, 169 k-points): from 13 s (bands at 287 k-points) to 26 s (bands at 320 k-points) on 16 vCPUs (Intel Xeon), summing to 53 s.", "BoltzTraP2, band interpolation and Boltzmann transport (4 atoms, 2 bands, 817 irreducible k-points): 35 s on 4 vCPUs (AMD EPYC).", "Together these used 24 vCPU-minutes."]}}